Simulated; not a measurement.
{"formula": "Ca4PSe2Br", "space_group": "P2/m", "property": "relaxed structure and formation energy", "method": {"name": "r²SCAN+rVV10", "program": "dft"}, "notes": ["A learned potential took the relaxation's first steps, and DFT finished it. No distortion of lower symmetry was looked for, except any that an order of spins or orbitals brings, so the crystal may be unstable against one.", "The hull is built from a list of measured and predicted phases of these elements, in the same method. Most of those were relaxed by a learned potential and then loosely by DFT, which in a few left the potential's cell as it was.", "A label such as Ca1 counts that element's sites, in the structure's order.", "Our list of phases has no other structure of this formula, so none was compared.", "The gap in r²SCAN+rVV10 is typically 20 to 30% too narrow, by our tests."], "structure": {"cell": {"a": 7.212, "b": 4.195, "c": 7.234, "beta": 108.8}, "sites": [["Ca", "2m", 0.2574, 0, 0.7741], ["Ca", "2n", 0.242, 0.5, 0.2309], ["P", "1a", 0, 0, 0], ["Se", "1e", 0.5, 0.5, 0], ["Se", "1g", 0.5, 0, 0.5], ["Br", "1f", 0, 0.5, 0.5]], "relaxed_in": "r²SCAN+rVV10", "before_relaxation": {"source": "a calculated one from the Alexandria database", "space_group": "P2/m", "cell": {"a": 7.272, "b": 4.232, "c": 7.308, "beta": 108.69}, "sites": [["Ca", "2m", 0.2576, 0, 0.7758], ["Ca", "2n", 0.2412, 0.5, 0.2298], ["P", "1a", 0, 0, 0], ["Se", "1e", 0.5, 0.5, 0], ["Se", "1g", 0.5, 0, 0.5], ["Br", "1f", 0, 0.5, 0.5]]}}, "values": {"formation_energy_eV_per_atom": -2.038, "energy_above_hull_meV_per_atom": 34, "cohesive_energy_eV_per_atom": 4.45, "band_gap_eV": 1.16, "gap_is_direct": true, "least_direct_gap_eV": 1.16, "density_g_per_cm3": 3.44, "volume_Å3_per_atom": 25.9, "magnetic_order": "none", "dimensions_of_bonding": 3, "is_polar": false, "nearest_neighbours_Å": {"Ca–P": 2.84, "Ca–Se": 2.87, "Ca–Br": 3.0}, "neighbours": {"Ca1": "1 P at 2.84 Å, 3 Se (2 at 2.88 and 1 at 3.04 Å) and 2 Br at 3.07 Å [CaPSe₃Br₂ octahedron, angles 86 to 94°]", "Ca2": "3 Se (1 at 2.87 and 2 at 3.05 Å), 2 P at 2.89 Å and 1 Br at 3.00 Å [CaSe₃P₂Br octahedron, angles 87 to 93°]", "P": "6 Ca (2 at 2.84 and 4 at 2.89 Å)", "Se1": "6 Ca (2 at 2.87 and 4 at 2.88 Å)", "Se2": "6 Ca (2 at 3.04 and 4 at 3.05 Å)", "Br": "6 Ca (2 at 3.00 and 4 at 3.07 Å)"}, "shortest_distances_of_other_pairs_Å": {"Ca–Ca": 3.94}, "lowest_mixture_of_other_formulas": [{"formula": "CaSe", "space_group": "Fm-3m", "share_of_atoms": 0.5, "formation_energy_eV_per_atom": -2.337, "structure_is_from": "the Materials Project"}, {"formula": "Ca2PBr", "space_group": "R-3m", "share_of_atoms": 0.5, "formation_energy_eV_per_atom": -1.808, "structure_is_by_analogy": true}], "energy_above_that_mixture_meV_per_atom": 34}, "notes_on_the_results": {"notes": ["Through its 1 P, 3 Se and 2 Br, Ca1 shares edges with 12 Ca, and corners with 6 Ca (Ca–P/Se/Br–Ca 180°). Through its 2 P, 3 Se and 1 Br, Ca2 shares edges with 12 Ca, and corners with 6 Ca (Ca–Se/P/Br–Ca 180°).", "The formation energy is relative to fcc Ca, black P (measured enthalpies usually start from red P or else from white P, which lies higher), trigonal Se and solid Br₂.", "No moments survive from a start with parallel spins.", "The band gap is direct, at Γ."], "on_the_method": {"known_error": "On compounds with a large volume per atom in our tests, it missed measured formation enthalpies by 0.06 eV per atom and volumes by 1.7% on average. Its competing phases and elements may have used any of our builds. Put on one zero, their energies agreed within 0.13 meV per atom in nine of ten, but about one magnetic run in fifty ended in another state."}}, "run_times": {"relaxation_and_ground_state": ["The learned potential PET-MAD, first guess at the structure, which DFT may not use (8 atoms): 13 s on 4 vCPUs (Intel Xeon).", "r²SCAN+rVV10 single point, 2 runs (8 atoms): 11 s (48 k-points, spin-polarised) and 21 s (200 k-points) on 4 vCPUs (Intel Xeon).", "r²SCAN+rVV10 relaxation (8 atoms, 48 k-points, 5 steps): 11 s on 4 vCPUs (Intel Xeon).", "r²SCAN+rVV10 single point with band energies (8 atoms, 48 k-points, bands at 114 k-points): 6 s on 16 vCPUs (Intel Xeon).", "r²SCAN+rVV10 single point with band energies (8 atoms, 48 k-points, bands at 5 k-points): 9 s on 4 vCPUs (Intel Xeon).", "Together these used 5.9 vCPU-minutes."]}}